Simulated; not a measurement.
{"formula": "Na2YAcF8", "space_group": "I-4m2", "property": "refractive index and optical absorption", "method": {"name": "r²SCAN by independent particles, moved to HSE06's gap, without excitons, local fields, phonons or spin–orbit coupling", "program": "dft", "known_error": "In our tests on 54 crystals with direct gaps over 1.2 eV, it missed the refractive index measured below the gap by 3% on average, while Abbe numbers were about a quarter too high, and absorption near the edge was often only half the measured."}, "notes": ["The onsets rest on HSE06's gap, which is too narrow in such halides, and leave out excitons, which lower a real edge and so take back part of that error. In our tests on five, that gap lay from 1.5 eV under the measured edge of absorption to 0.3 above it.", "The remaining notes are on the crystal's structure and ground state.", "The gap of a halide in r²SCAN is typically 25 to 35% too narrow, by our tests."], "structure": {"cell": {"a": 5.589, "c": 11.24}, "sites": [["Na", "2a", 0, 0, 0], ["Na", "2c", 0, 0.5, 0.25], ["Y", "2b", 0, 0, 0.5], ["Ac", "2d", 0, 0.5, 0.75], ["F", "16j", 0.2382, 0.2348, 0.6183]], "relaxed_in": "r²SCAN", "starting_structure": "a calculated one from the Alexandria database"}, "values": {"refractive_index_at_long_wavelengths": 1.47, "electronic_permittivity": 2.16, "refractive_index_at_589_nm": 1.48, "refractive_index_at_589_nm_by_polarisation": {"across c": 1.47, "along c": 1.48}, "birefringence_at_long_wavelengths": 0.007, "birefringence_at_589_nm": 0.007, "abbe_number": 98, "onset_of_direct_absorption_at_1_per_μm_eV": 9.06, "onset_above_band_gap_eV": 0.31, "onset_of_direct_absorption_at_10_per_μm_eV": 9.6, "direct_absorption_at_589_nm_per_μm": 0, "efficiency_of_an_ideal_solar_cell_0.5_μm_thick_by_direct_absorption_percent": 0.0}, "ground_state": {"method": "r²SCAN", "program": "dft", "energy_above_hull_meV_per_atom": 52, "magnetic_order": "none"}, "notes_on_the_results": {"notes": ["Every transition is moved up by 1.40 eV, which makes the least direct gap 8.75 eV, as in HSE06. That is also its band gap.", "The transition across r²SCAN's least direct gap, at Γ, is forbidden or nearly so: its Kane energy 2|p|²/m is under 0.01 eV. The first transition at that point whose mean Kane energy is 1 eV or more lies 0.25 eV higher.", "Direct absorption that is under 1 per μm, but can still matter in a thick piece, begins at the least direct gap of 8.75 eV.", "Some polarisation reaches 1 per μm at 9.02 eV, and at 9.18 eV all of them do, a spread of 0.16 eV. By axis, it is first reached at 9.02 eV across c and 9.18 eV along c.", "Up to 16 eV, the mean ε₂, smoothed by 0.1 eV, has a peak of 3.2 at 12.7 eV.", "Spin–orbit coupling, which is left out, narrows the band gap by 0.18 eV, but hardly changes the least direct one."]}, "run_times": {"this_property": ["HSE06 single point with band energies (12 atoms, 32 k-points, bands at 2 k-points): 27 s on 16 vCPUs (Intel Xeon).", "r²SCAN single point with independent-particle optics, 2 runs (12 atoms, 5×5×5 k-mesh): 25 s (1 k-point for the optics, 45 empty bands) and 1.9 min (60 empty bands, k·p interpolation between the k-points) on 4 vCPUs (AMD EPYC).", "Together these used 16 vCPU-minutes."]}}